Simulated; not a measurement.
{"formula": "CeZr2GeO8", "space_group": "I-42m", "property": "electric field gradients and quadrupole couplings", "method": {"name": "r²SCAN", "program": "dft", "known_error": "In our tests on 74 crystals, 83 quadrupole couplings of various elements lay typically 10% from the measured ones, and within 25% four times in five, though small ones can be far off."}, "notes": ["The gradients are for atoms at rest. Vzz is the tensor's principal value of largest size. A coupling is the size of eQVzz/h, for the isotope's tabulated quadrupole moment Q (Stone, IAEA, INDC(NDS)-0833, 2021). A site's number counts its element's sites in the structure's order.", "Spin–orbit coupling is left out, which can move the gradients at and beside Ce. In our tests it moved some heavy elements' by next to nothing, and Bi's in Bi₂Se₃ by over half.", "The remaining notes are on the crystal's structure and ground state.", "The gap in r²SCAN is typically 20 to 30% too narrow, by our tests."], "values": {"sites": {"Ce": {"Vzz_1e21_V_per_m2": -11.8, "asymmetry": 0.0}, "Zr": {"Vzz_1e21_V_per_m2": 12.5, "asymmetry": 0.0, "isotope": "91Zr", "quadrupole_coupling_size_MHz": 53.4, "highest_NQR_line_MHz": 16.0}, "Ge": {"Vzz_1e21_V_per_m2": 1.92, "asymmetry": 0.0, "isotope": "73Ge", "quadrupole_coupling_size_MHz": 9.08, "highest_NQR_line_MHz": 1.51}, "O1": {"Vzz_1e21_V_per_m2": -2.02, "asymmetry": 0.25, "Vzz_axis": "at 80° to its shortest bond (to Zr)", "isotope": "17O", "quadrupole_coupling_size_MHz": 1.25, "highest_NQR_line_MHz": 0.371}, "O2": {"Vzz_1e21_V_per_m2": 8.26, "asymmetry": 0.25, "Vzz_axis": "towards a neighbouring Ge", "isotope": "17O", "quadrupole_coupling_size_MHz": 5.11, "highest_NQR_line_MHz": 1.51}}}, "structure": {"cell": {"a": 5.098, "c": 10.876}, "sites": [["Ce", "2a", 0, 0, 0], ["Zr", "4d", 0, 0.5, 0.25], ["Ge", "2b", 0, 0, 0.5], ["O", "8i", 0.204, 0.204, 0.1664], ["O", "8i", 0.2057, 0.2057, 0.4099]], "relaxed_in": "r²SCAN", "starting_structure": "a calculated one, made by putting other elements into a structure from the Materials Project or the Crystallography Open Database and relaxing it with the learned potential PET-OMat"}, "ground_state": {"method": "r²SCAN", "program": "dft", "energy_above_hull_meV_per_atom": 38, "magnetic_order": "none"}, "notes_on_the_results": {"notes": ["By Löwdin's projections, O1's p orbital along the axis of Vzz holds 1.69 electrons, and the two across it 1.62 each on average; O2's p orbital along the axis of Vzz holds 1.54 electrons, and the two across it 1.73 each on average. These counts move charge from anions to cations, so they compare only between sites with like neighbours, and to about 0.03 electron. In our tests an imbalance of under 0.2 electron followed the gradient poorly."]}, "run_times": {"this_property": ["r²SCAN single point with electric field gradients (12 atoms, 256 k-points): 11 s on 4 vCPUs (AMD EPYC).", "r²SCAN single point (12 atoms, 256 k-points): 12 s on 4 vCPUs (AMD EPYC).", "Together these used 92 vCPU-seconds."]}}